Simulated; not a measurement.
{"formula": "Tl2Ca(CO3)2", "space_group": "R-3m", "property": "refractive index and optical absorption", "method": {"name": "r²SCAN+rVV10 by independent particles, moved to HSE06's gap, without excitons, local fields, phonons or spin–orbit coupling", "program": "dft", "known_error": "In our tests on 54 crystals with direct gaps over 1.2 eV, it missed the refractive index measured below the gap by 3% on average, while Abbe numbers were about a quarter too high, and absorption near the edge was often only half the measured."}, "notes": ["Local fields, which are strong in a molecule or a molecular ion, would lower the index most along its bonds, and can halve the birefringence, though they hardly changed a carbonate's. If p, d or f levels of Tl form a band edge, spin–orbit coupling mixes them, which can brighten a weak or forbidden transition, though not one that parity forbids.", "The onsets share the error of HSE06's gap. In our tests on 56 compounds of Tl, Pb or Bi, HSE06 without spin–orbit coupling missed the measured gap by 0.5 eV on average, and was usually too wide.", "The remaining notes are on the crystal's structure and ground state.", "The gap in r²SCAN+rVV10 is typically 20 to 30% too narrow, by our tests.", "With spin–orbit coupling a gap in r²SCAN+rVV10 is usually too narrow, so it needn't be nearer the real one than the gap without."], "caution": "Some of these results are doubtful; see the notes after them.", "values": {"refractive_index_at_long_wavelengths": 1.94, "electronic_permittivity": 3.76, "refractive_index_at_589_nm": 1.99, "refractive_index_at_589_nm_by_polarisation": {"across c": 2.06, "along c": 1.84}, "birefringence_at_long_wavelengths": 0.204, "birefringence_at_589_nm": 0.224, "abbe_number": 26, "onset_of_direct_absorption_at_1_per_μm_eV": 4.95, "onset_above_band_gap_eV": 0.02, "onset_of_direct_absorption_at_10_per_μm_eV": 5.0, "direct_absorption_at_589_nm_per_μm": 0, "efficiency_of_an_ideal_solar_cell_0.5_μm_thick_by_direct_absorption_percent": 0.0}, "structure": {"cell": {"a": 5.451, "c": 18.586}, "sites": [["Tl", "6c", 0, 0, 0.211], ["Ca", "3a", 0, 0, 0], ["C", "6c", 0, 0, 0.4061], ["O", "18h", 0.1363, 0.8637, 0.5934]], "relaxed_in": "r²SCAN+rVV10", "starting_structure": "a calculated one, made by putting other elements into a structure from the Materials Project or the Crystallography Open Database and relaxing it with the learned potential PET-OMat"}, "ground_state": {"method": "r²SCAN+rVV10", "program": "dft", "energy_above_hull_meV_per_atom": 0, "magnetic_order": "none"}, "notes_on_the_results": {"notes": ["Every transition is moved up by 0.81 eV, which makes the least direct gap 4.93 eV, as in HSE06. That is also its band gap.", "The transition across r²SCAN+rVV10's least direct gap, at Γ, is forbidden or nearly so: its Kane energy 2|p|²/m is under 0.01 eV. The first transition at that point whose mean Kane energy is 1 eV or more lies 1.58 eV higher. But absorption is strong just above that gap, so the transition across the least direct gap doesn't describe the edge.", "The polarisations' onsets lie close together: their spread, from where one reaches 1 per μm to where all do, is 0.01 eV.", "Up to 12 eV, the mean ε₂, smoothed by 0.1 eV, has peaks of 5.4 at 6.2 eV, 3.8 at 7.2 eV and 5.5 at 8.7 eV.", "Spin–orbit coupling, which is left out, narrows the least direct gap by 0.23 eV, and may move the onsets by as much.", "The remaining notes are on the crystal's structure and ground state.", "The crystal's strongest bonds, judged by their lengths, formed layers before its relaxation, and now form a three-dimensional network."]}, "run_times": {"this_property": ["HSE06 single point with band energies (11 atoms, 36 k-points, bands at 4 k-points): 11 s on 16 vCPUs (AMD EPYC).", "r²SCAN+rVV10 single point with independent-particle optics (11 atoms, 100 k-points, 80 bands, k·p interpolation between the k-points): 34 s on 4 vCPUs (Intel Xeon).", "r²SCAN+rVV10 single point with independent-particle optics (11 atoms, 100 k-points, 1 k-point for the optics, 25 empty bands): 19 s on 4 vCPUs (Intel Xeon).", "Together these used 6.5 vCPU-minutes."]}}